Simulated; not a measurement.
{"formula": "Zr2Cu4As5", "space_group": "I4/mmm", "property": "plasma frequency and Fermi velocity", "method": {"name": "r²SCAN", "program": "The DFT code and BoltzTraP2 26.3.1", "known_error": "In our tests on 28 metals, its plasma frequencies missed the measured ones by 13% in the median and were mostly too high, most of all in the magnets Fe and FeSn, at 1.7 and 2.6 times the measured."}, "notes": ["BoltzTraP2 interpolated the bands from 5928 irreducible k-points. The sums over the Fermi surface are at 300 K, without spin–orbit coupling. The plasma frequency is Drude's, unscreened. All electrons are taken to have one mean free path λ, which isn't calculated. Correlations that make electrons heavier are left out."], "values": {"plasma_frequency_eV": 3.62, "rms_fermi_velocity_1e5_m_per_s": 6.11, "resistivity_times_mean_free_path_1e-16_ohm_m2": 24.8, "lowest_plasma_frequency_eV": 1.7, "highest_plasma_frequency_eV": 4.27, "resistivity_times_mean_free_path_along_best_axis_1e-16_ohm_m2": 18.4, "resistivity_times_mean_free_path_along_worst_axis_1e-16_ohm_m2": 83.5}, "structure": {"cell": {"a": 3.804, "c": 24.973}, "sites": [["Zr", "4e", 0, 0, 0.1661], ["Cu", "8g", 0, 0.5, 0.0621], ["As", "2a", 0, 0, 0], ["As", "4d", 0, 0.5, 0.25], ["As", "4e", 0, 0, 0.3733]], "relaxed_in": "r²SCAN", "starting_structure": "a calculated one, made by putting other elements into a structure from the Materials Project or the Crystallography Open Database and relaxing it with the learned potential PET-OMat"}, "ground_state": {"method": "r²SCAN", "program": "dft", "energy_above_hull_meV_per_atom": 36, "magnetic_order": "none"}, "notes_on_the_results": {"notes": ["The plasma frequency is 4.27 eV in the ab plane and 1.70 along c, with a root mean square of 3.62. On their own k-mesh, these sums have 0.22 states per eV and atom at the Fermi level.", "The resistivity times λ is 18.4 × 10⁻¹⁶ Ω m² in the ab plane and 83.5 along c, with a harmonic mean of 24.8."]}, "run_times": {"this_property": ["r²SCAN single point with band energies (11 atoms, 256 k-points, bands at 51 k-points): 22 s on 4 vCPUs (AMD EPYC).", "r²SCAN single point with band energies, 15 runs (11 atoms, 256 k-points): from 9 s (bands at 119 k-points) to 41 s (bands at 1,186 k-points) on 16 vCPUs (AMD EPYC), summing to 6.5 min.", "BoltzTraP2, band interpolation and Boltzmann transport, 5 runs (11 atoms, 5 bands): from 4 s (51 irreducible k-points) to 24 s (1,872 irreducible k-points) on 4 vCPUs (AMD EPYC), summing to 44 s.", "BoltzTraP2, band interpolation and Boltzmann transport (11 atoms, 5 bands, 5,928 irreducible k-points): 3.6 min on 32 vCPUs (AMD EPYC).", "Together these used 3.7 vCPU-hours."]}}